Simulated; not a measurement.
{"formula": "MgRh2", "space_group": "Cm", "property": "orbital make-up of the electronic states", "method": {"name": "r²SCAN, with Löwdin's projections of the states", "program": "our DFT code", "known_error": "In our tests on 61 crystals, our DFT code and VASP agreed within 0.05 eV on a centre and 1 point on a share nine times in ten, but another choice of orbitals often changes a share by 10 to 60% of itself, and typically moves a centre by 0.1 eV, or by 0.3 for an early metal's d and 0.7 for a metal's p."}, "notes": ["Our DFT code projects the states on free atoms' orbitals, made orthogonal by Löwdin's method, and our own script averages over energy, so counts and shares are approximate.", "A shell's centre is the mean energy of the middle 80% of its filled states, over all its element's atoms, and its marks are the means around their 10% and 90% points. Its count includes its share of the bonds, so a formally empty shell has one too.", "Energies are from the Fermi level, and states are counted down to −12 eV. A shell may have gaps between its marks, so its centre is a mean and needn't be a level. Weight in a distant band can pull a mark far out, and the centre too.", "Densities of states are of both spins, and are converged to about 5%, except beside narrow peaks and in dips. Those at the Fermi level are averaged over about 0.1 eV, so beside a steep edge they take in its tail.", "The rest of the states lies in shells that aren't named, such as most elements' outer s, or in no orbital, as between the atoms. Most metals' empty p shells aren't projected on, so their neighbours' counts and shares take in part of that weight."], "caution": "The crystal's structure or ground state is in some doubt; see the notes after the results.", "values": {"filled_shells": {"Rh 4d": {"electrons_per_atom": 8.4, "centre_eV": -2.59, "lower_mark_eV": -4.6, "upper_mark_eV": -0.7}}, "states_at_the_fermi_level_per_eV_per_atom": 0.81, "mean_states_per_eV_per_atom_in_ranges_from_the_fermi_level": {"−1.5 to 0 eV": 1.1, "−0.3 to 0 eV": 0.73, "0 to 0.3 eV": 0.94, "0 to 1.5 eV": 0.61}, "shares_at_the_fermi_level_percent": {"Rh 4d": 89, "the rest": 11}, "states_at_the_fermi_level_per_eV_per_atom_of_its_element": {"Rh 4d": 1.08}}, "structure": {"cell": {"a": 9.83, "b": 2.79, "c": 6.505, "beta": 103.2}, "sites": [["Mg", "2a", 0, 0, 0], ["Mg", "2a", 0.3156, 0, 0.6391], ["Rh", "2a", 0.044, 0, 0.5988], ["Rh", "2a", 0.375, 0, 0.2647], ["Rh", "2a", 0.6524, 0, 0.317], ["Rh", "2a", 0.718, 0, 0.9316]], "relaxed_in": "r²SCAN", "starting_structure": "a calculated one from the Alexandria database"}, "ground_state": {"method": "r²SCAN", "program": "our DFT code", "energy_above_hull_meV_per_atom": 79, "magnetic_order": "none"}, "notes_on_the_results": {"notes": ["Within 1.5 eV of the Fermi level the density of states, per eV and atom and averaged over about 0.1 eV, is highest (1.48) at −1.25 eV. Within 1.5 eV of the Fermi level it is lowest (0.38) at +1.45 eV.", "The remaining notes are on the crystal's structure and ground state.", "Another structure of this formula, one built by analogy with a form of MgIr₂, in space group P6_3/mmc, lies 60 meV per atom below the crystal."]}, "run_times": {"this_property": ["Our DFT code, r²SCAN single point with density of states (6 atoms, 1,014 k-points, 6,336-point k-mesh for the density of states): 84 s on 16 vCPUs (Intel Xeon)."]}}